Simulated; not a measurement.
{"material": "amorphous Ge₂₅P₆Se₆₉", "family": "selector and phase-change alloys", "design": {"base": "Se", "second": "P", "second_percent": 6, "third": "Ge", "third_percent": 25, "fourth": null, "fourth_percent": 0}, "nominal_atomic_percent": {"Ge": 25.0, "P": 6.0, "Se": 69.0}, "method": "One cell of this glass, which learned potentials quenched from the melt and DFT then relaxed. One cell's values scatter about the glass's. The melts were cooled under a load, which was chosen to bring six trial glasses near their measured densities. So fast a quench leaves more disorder than a real glass has, and the composition may really crystallise or unmix. VASP then calculated the cells in r²SCAN+rVV10 at one k-point, without spin. A cell counts as relaxed if no force is over 0.15 eV/Å. A learned potential proposes how the ions follow a strain or a field, and directions in which it slides are pinned. That can leave one cell's modulus a fifth too high. The moduli are Voigt's averages, an upper bound. Neighbours are counted within 0.4 Å of the sum of their covalent radii but not across four-membered rings, and their means are over the atoms. The mean bond length averages each kind of bond's median. The formation energy is from the elements' crystals and molecules, whose runs had their own cutoff and k-meshes, with no correction. The electrons' responses are plain r²SCAN's. The spectrum is of independent electrons on a finer mesh, with the empty bands raised by HSE06's shift. Tauc's line is fitted where α is 100,000 to 400,000 per cm. The index is at 1550 nm, from that spectrum alone. The index leaves out the defects' absorption, below the Tauc gap or under 0.25 eV in r²SCAN. A nearly gapless cell's index can be a fifth from the others'.", "check_against_measurements": {"summary": "Against measurements on chalcogenide films and glasses, this method's mean error, and its root-mean-square error in a change, were: density 3% low and 4% (32 cases, and 1 with no value); Young's modulus 14% low and 20% (32 cases); index 7% high and 11% (18 cases); dielectric constant κ 4% high and 24% (8 cases, and 2 with no value); Tauc gap 22% low and 29% (27 cases). Over amorphous materials of all sorts, they were 1% high and 2% for 50 bond lengths, and 1% high and 13% for 53 coordination numbers. Between like materials the Tauc gap did no better than predicting no change. There were too few cases to judge dielectric constant κ. No formation energy or thermal conductivity was compared.", "properties": {"density": {"bar": "met", "least_change_taken_as_resolved": "10%"}, "Young's modulus": {"bar": "missed, with an error in a change of 20%, against a bar of 13% and 44% for predicting no change", "least_change_taken_as_resolved": "22%"}, "refractive index": {"bar": "missed, with an error in a change of 11%, against a bar of 3.5% and 22% for predicting no change", "least_change_taken_as_resolved": "13%"}, "mean bond length": {"bar": "missed, with an error in a change of 2.7% among films, against a bar of 2% and 22% for predicting no change", "least_change_taken_as_resolved": "4%"}, "mean coordination number": {"bar": "missed, with an error in a change of 13% (15% among films), against a bar of 10% and 69% for predicting no change", "least_change_taken_as_resolved": "17%"}}, "failed": {"Tauc gap, between like materials": "an error in a change of 29%, against a bar of 9% and 24% for predicting no change"}}, "atoms_in_the_cell": {"Ge": 25, "P": 6, "Se": 69}, "density_g_per_cm3": 3.964, "youngs_modulus_gpa": 13.622, "mean_coordination": 2.56, "mean_bond_length_angstrom": 2.365, "formation_energy_ev_per_atom": -0.151, "static_dielectric_constant": 7.354, "refractive_index": 2.407, "tauc_gap_ev": 1.691, "bulk_modulus_gpa": 10.26, "shear_modulus_gpa": 5.326, "electronic_dielectric_constant": 5.682, "hse06_gap_between_levels_at_gamma_ev": 1.806, "failures": [], "structure_from_the_learned_potential": {"cubic_cell_side_angstrom": 14.537, "positions_angstrom": {"Ge": [[10.779, 11.605, 13.161], [4.141, 1.331, 12.2], [13.235, 9.001, 12.709], [11.418, 14.024, 0.413], [0.137, 6.505, 5.588], [12.553, 12.805, 6.654], [4.947, 7.664, 0.939], [14.018, 2.271, 1.442], [1.578, 4.089, 3.305], [14.198, 9.425, 6.127], [7.809, 6.764, 2.564], [5.066, 11.431, 6.524], [3.189, 12.69, 3.895], [2.443, 2.835, 10.071], [5.922, 0.382, 14.367], [8.165, 9.612, 0.653], [4.261, 10.266, 9.973], [5.903, 0.077, 4.91], [2.068, 8.834, 13.963], [0.181, 12.256, 4.061], [7.654, 11.455, 9.156], [10.147, 5.02, 8.243], [7.972, 14.414, 2.003], [11.501, 4.433, 0.167], [0.309, 0.726, 8.544]], "P": [[1.956, 3.591, 6.798], [8.465, 7.887, 9.443], [10.0, 6.186, 4.907], [10.838, 4.465, 11.538], [8.921, 13.61, 6.912], [6.212, 8.178, 12.11]], "Se": [[6.602, 2.274, 5.532], [5.056, 6.582, 13.337], [1.586, 12.45, 2.165], [5.809, 9.883, 1.059], [12.549, 3.47, 12.779], [3.413, 3.598, 12.047], [9.005, 4.861, 3.302], [4.131, 0.234, 3.354], [9.126, 4.174, 14.421], [7.639, 13.266, 4.043], [1.782, 7.056, 12.378], [12.63, 14.452, 8.429], [12.102, 3.399, 2.19], [1.611, 13.697, 9.827], [5.128, 13.752, 6.984], [8.199, 6.747, 6.259], [11.018, 3.254, 9.593], [3.367, 4.263, 8.418], [10.053, 1.061, 6.69], [2.704, 8.023, 1.536], [4.693, 10.884, 4.248], [1.707, 8.159, 6.24], [13.717, 0.149, 0.426], [11.581, 11.671, 0.86], [8.71, 10.408, 13.007], [2.808, 3.924, 1.3], [10.526, 13.942, 12.755], [12.36, 10.873, 11.545], [7.17, 10.488, 7.036], [3.544, 0.169, 14.143], [3.5, 0.551, 9.884], [1.767, 12.649, 5.798], [8.833, 2.026, 4.923], [8.03, 6.892, 11.49], [9.126, 3.172, 12.307], [0.144, 5.988, 3.282], [3.211, 4.282, 5.09], [11.145, 4.608, 6.106], [3.305, 10.527, 7.846], [11.3, 7.938, 13.593], [0.774, 3.793, 0.084], [14.492, 4.516, 6.964], [10.215, 0.665, 2.042], [13.919, 11.149, 7.74], [0.006, 9.831, 14.496], [8.44, 7.288, 0.371], [6.457, 1.088, 12.148], [1.742, 1.331, 6.625], [6.659, 1.834, 1.537], [2.413, 10.87, 11.325], [0.113, 2.626, 9.986], [5.083, 8.053, 10.108], [13.689, 10.134, 3.946], [12.715, 7.592, 6.332], [0.535, 1.984, 3.546], [8.002, 8.73, 3.958], [5.547, 6.119, 2.637], [5.827, 11.929, 10.587], [10.642, 7.148, 9.194], [8.768, 13.575, 9.204], [12.257, 6.61, 0.736], [9.405, 10.134, 2.641], [9.36, 9.991, 9.883], [14.504, 7.837, 11.078], [3.662, 10.485, 13.298], [7.844, 4.924, 7.725], [13.042, 13.85, 4.557], [10.387, 11.894, 6.46], [7.175, 12.996, 0.277]]}}, "structure_relaxed_by_dft": {"cubic_cell_side_angstrom": 14.615, "positions_angstrom": {"Ge": [[10.872, 11.607, 13.353], [3.729, 1.428, 12.271], [13.318, 9.012, 12.839], [11.463, 14.118, 0.52], [14.448, 6.667, 5.657], [12.773, 13.367, 6.243], [5.006, 7.696, 0.97], [14.114, 2.29, 1.619], [1.461, 4.341, 3.385], [13.923, 9.637, 6.011], [7.895, 6.714, 2.648], [5.287, 11.385, 6.534], [3.286, 12.454, 3.859], [3.053, 3.057, 9.696], [5.778, 0.514, 14.347], [8.255, 9.599, 0.717], [4.524, 10.272, 9.985], [5.809, 0.003, 4.832], [2.115, 8.856, 14.013], [0.288, 12.076, 3.786], [7.976, 11.133, 9.122], [10.156, 4.634, 8.489], [7.909, 14.539, 1.901], [11.649, 4.647, 0.244], [0.65, 1.084, 8.408]], "P": [[2.041, 4.242, 6.897], [8.599, 7.539, 9.679], [9.899, 5.992, 5.174], [10.599, 4.06, 11.753], [8.888, 13.63, 7.069], [6.318, 8.105, 12.266]], "Se": [[6.315, 2.282, 5.289], [5.083, 6.581, 13.462], [1.842, 12.084, 2.001], [5.908, 9.898, 1.07], [12.686, 4.106, 12.788], [3.138, 3.685, 12.13], [9.0, 4.757, 3.433], [4.005, 0.017, 3.323], [9.282, 4.265, 14.525], [7.587, 13.355, 3.944], [1.77, 7.08, 12.455], [13.019, 0.65, 7.669], [12.14, 3.415, 2.209], [1.543, 13.769, 9.495], [5.171, 13.715, 6.949], [8.192, 6.503, 6.619], [11.114, 2.908, 9.844], [3.068, 5.366, 8.439], [9.072, 1.245, 7.548], [2.758, 8.102, 1.541], [4.93, 10.776, 4.267], [1.342, 8.391, 6.303], [13.762, 0.176, 0.554], [11.625, 11.752, 0.991], [8.784, 10.455, 13.185], [2.7, 4.103, 1.378], [10.621, 13.944, 12.915], [12.438, 10.916, 11.71], [7.407, 10.377, 6.958], [3.407, 0.352, 14.37], [3.59, 14.605, 10.291], [1.736, 12.344, 5.657], [8.631, 2.064, 5.405], [8.09, 6.705, 11.77], [9.564, 2.473, 13.031], [14.546, 6.174, 3.325], [3.108, 4.9, 5.054], [11.122, 4.417, 6.291], [3.591, 10.337, 7.821], [11.359, 8.01, 13.746], [0.822, 3.548, 0.059], [14.443, 4.619, 6.904], [10.15, 0.745, 2.023], [13.63, 11.483, 7.501], [0.045, 9.828, 14.597], [8.495, 7.238, 0.43], [6.125, 1.31, 12.152], [2.287, 1.964, 6.766], [6.601, 1.879, 1.509], [2.637, 10.917, 11.244], [0.532, 2.803, 9.944], [5.277, 8.026, 10.231], [13.558, 10.135, 3.745], [12.446, 7.794, 6.274], [0.572, 2.164, 3.745], [8.107, 8.692, 4.006], [5.596, 6.158, 2.688], [6.179, 11.903, 10.453], [10.727, 6.682, 9.553], [9.534, 12.966, 9.13], [12.249, 6.825, 0.954], [9.519, 10.08, 2.696], [9.572, 9.605, 9.952], [14.594, 7.93, 11.171], [3.683, 10.531, 13.323], [7.821, 4.651, 8.036], [13.376, 13.868, 3.964], [10.516, 13.173, 5.552], [7.121, 13.202, 0.109]]}}, "run_times": ["melt and quench on a learned NEP in LAMMPS, and an anneal on PET-MAD-S 1.6, 6 runs (100 atoms): 729 to 1,016 s each on 4 vCPUs (AMD EPYC, Intel Xeon).", "r²SCAN+rVV10 relaxation in VASP, 6 runs (100 atoms): 513 to 3,297 s each on 16 vCPUs (AMD EPYC, Intel Xeon).", "r²SCAN response to a field in VASP, 4 runs (100 atoms): 1,672 to 2,158 s each on 16 vCPUs (AMD EPYC, Intel Xeon).", "r²SCAN+rVV10 force constants in VASP, 4 runs (100 atoms): 520 to 640 s each on 16 vCPUs (AMD EPYC, Intel Xeon).", "r²SCAN+rVV10 elastic constants in VASP, 6 runs (100 atoms): 613 to 1,649 s each on 16 vCPUs (AMD EPYC).", "HSE06 levels in VASP, 4 runs (100 atoms): 154 to 266 s each on 16 vCPUs (AMD EPYC).", "r²SCAN optical spectrum in VASP, 4 runs (100 atoms): 566 to 1,015 s each on 16 vCPUs (AMD EPYC)."]}